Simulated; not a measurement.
{"formula": "RuAgSb6", "space_group": "C2/m", "property": "Bader charges", "method": {"name": "r²SCAN+rVV10, with Bader's analysis of the density", "program": "our DFT code", "known_error": "In our tests on over 100 crystals, our DFT code's and VASP's mean charges of an element differed by 0.01 e in the median, and by about 0.3 e at most, in perchlorates, where our DFT code's match a calculation with all the electrons."}, "notes": ["Sites are numbered by element in the order of the structure's list, and are given only where an element's atoms differ by 0.05 e or more.", "A Bader charge is not an oxidation state: in a salt it's usually smaller, and in an alloy it also counts how the atoms share the space.", "Our own script averages the atoms' charges, and gives any maximum of the density on a bond between two like atoms of a non-metal or metalloid to those atoms.", "Electrons between the atoms, as in an electride, count as an atom's unless the density has a maximum there.", "The values leave out spin–orbit coupling."], "structure": {"cell": {"a": 13.325, "b": 9.392, "c": 9.479, "beta": 134.18}, "sites": [["Ru", "4e", 0.25, 0.25, 0], ["Ag", "4f", 0.25, 0.25, 0.5], ["Sb", "4i", 0.1399, 0, 0.2913], ["Sb", "4i", 0.1694, 0, 0.0173], ["Sb", "8j", 0.0105, 0.3467, 0.856], ["Sb", "8j", 0.1508, 0.1562, 0.6631]], "relaxed_in": "r²SCAN+rVV10", "starting_structure": "a calculated one from the Alexandria database"}, "values": {"mean_charges_e": {"Ru": -0.48, "Ag": -0.22, "Sb": 0.12}, "charges_of_unlike_sites_e": {"Sb1": 0.04, "Sb2": 0.2, "Sb3": 0.11, "Sb4": 0.12}, "mean_basin_volumes_Å3": {"Ru": 19.8, "Ag": 20.8, "Sb": 28.3}}, "ground_state": {"method": "r²SCAN+rVV10", "program": "our DFT code", "energy_above_hull_meV_per_atom": 73, "magnetic_order": "none"}, "run_times": {"this_property": ["Our DFT code, r²SCAN+rVV10 single point with Bader charges (16 atoms, 6×6×6 k-mesh): 50 s on 16 vCPUs (Intel Xeon)."]}}